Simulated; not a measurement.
{"material": "amorphous Sb₂₄Ge₁₀Se₆₆", "nominal_atomic_percent": {"Ge": 10.0, "Sb": 24.0, "Se": 66.0}, "how_its_cells_were_made": "A learned potential (a NEP) cooled 6 melts of about 100 atoms (starting temperature 1200 K) at 0.7 K/ps, under 0.3 GPa, and another, PET-MAD, annealed them. VASP, in r²SCAN+rVV10 without spin, then relaxed each glass's atoms and volume at 0 K. The melts were cooled under a load, which was chosen to bring six trial glasses near their measured densities. So fast a quench leaves more disorder than a real glass has, and the composition may really crystallise or unmix.", "cell": "Number 2 of 6. One cell's values scatter about the glass's.", "atoms_in_the_cell": {"Ge": 10, "Sb": 24, "Se": 66}, "structure": {"method": "A learned potential's quench, last relaxed in r²SCAN+rVV10 by our DFT code.", "cubic_cell_side_angstrom": 14.44, "positions_angstrom": {"Ge": [[3.16, 5.76, 2.8], [3.13, 2.53, 8.68], [7.24, 14.25, 4.85], [2.41, 5.26, 13.37], [13.87, 5.61, 12.32], [9.28, 12.79, 2.11], [7.36, 7.02, 6.32], [8.54, 12.87, 7.32], [14.2, 3.76, 9.13], [0.2, 0.0, 3.18]], "Sb": [[14.2, 0.64, 6.93], [1.21, 12.34, 0.79], [2.32, 13.24, 8.71], [13.92, 6.18, 1.33], [1.98, 10.13, 12.06], [2.88, 5.39, 7.08], [11.66, 12.22, 5.46], [10.38, 0.81, 11.78], [4.05, 9.95, 1.23], [11.0, 6.18, 3.68], [8.95, 1.5, 0.67], [7.64, 3.33, 6.01], [13.08, 12.44, 11.68], [7.09, 7.73, 2.62], [9.35, 5.71, 14.28], [8.25, 8.84, 9.22], [7.46, 1.48, 9.34], [10.71, 10.85, 13.72], [3.67, 10.36, 6.87], [0.2, 7.59, 4.91], [2.37, 2.32, 1.8], [14.39, 10.59, 8.06], [6.35, 8.8, 12.97], [6.04, 5.02, 11.89]], "Se": [[13.06, 9.91, 5.94], [8.1, 8.69, 4.84], [2.99, 6.81, 0.64], [3.54, 12.25, 2.13], [3.91, 7.62, 4.14], [6.05, 7.86, 8.13], [12.38, 5.56, 5.85], [8.3, 3.64, 2.19], [1.03, 9.77, 0.05], [5.72, 13.92, 12.41], [4.31, 0.51, 8.9], [1.32, 2.35, 10.22], [12.14, 4.45, 2.12], [12.88, 0.57, 11.09], [12.85, 8.12, 2.95], [11.11, 7.24, 6.92], [9.15, 7.8, 12.64], [9.58, 3.41, 4.17], [0.41, 3.98, 13.84], [12.59, 12.64, 14.18], [0.6, 5.8, 8.29], [12.56, 4.57, 10.68], [9.64, 2.66, 10.02], [13.58, 9.65, 11.64], [4.49, 10.82, 13.19], [3.63, 0.18, 13.14], [0.03, 0.88, 1.02], [6.41, 12.59, 6.31], [7.24, 10.34, 11.05], [2.24, 12.44, 6.18], [8.75, 12.46, 14.23], [6.14, 5.31, 5.21], [1.49, 6.62, 11.64], [12.69, 2.56, 7.76], [10.58, 11.59, 11.21], [5.91, 1.77, 4.93], [10.24, 10.95, 3.07], [9.01, 6.73, 10.52], [6.75, 5.31, 14.38], [13.02, 0.95, 4.63], [6.61, 10.13, 1.88], [14.34, 12.09, 3.07], [7.06, 13.58, 2.62], [9.4, 0.15, 5.88], [9.97, 11.02, 7.11], [12.83, 9.06, 9.5], [1.37, 12.71, 11.84], [9.21, 5.94, 7.51], [4.41, 1.01, 0.78], [10.59, 0.34, 2.27], [12.59, 13.25, 7.81], [4.86, 7.3, 11.46], [10.86, 2.55, 13.68], [1.82, 8.72, 7.68], [2.08, 9.08, 3.74], [3.98, 3.66, 12.75], [4.02, 11.38, 9.27], [9.46, 7.81, 1.43], [6.92, 1.46, 11.92], [4.5, 4.44, 8.96], [2.36, 0.74, 3.87], [1.06, 5.22, 3.83], [2.39, 2.93, 6.46], [12.49, 6.99, 13.63], [4.5, 3.88, 2.87], [8.33, 13.49, 9.58]]}}, "density": {"method": "The volume that VASP's r²SCAN+rVV10 gave after the learned potential's quench.", "known_error": "It was about 4% under the measured density in 32 chalcogenide glasses and films.", "g_per_cm3": 4.89}, "thermal_conductivity": {"method": "Calculated by the harmonic theory of Allen and Feldman, in r²SCAN+rVV10 without spin, by our plane-wave PAW DFT code. That relaxed the cell's atoms again at its volume, to 0.003 eV/Å, and found its force constants by perturbation theory, at 300 eV and Γ. They were interpolated to 4×4×4 wavevectors. The long-ranged forces of the Born charges are left out in this cell, where the filled and empty levels at that k-point, which may be a defect's, lie within 0.5 eV, and the levels there are smeared by 0.05 eV. A mode's diffusivity sums its couplings to the others by the heat flux, and we gave that sum's delta function a Gaussian's standard deviation of 0.35 meV, which is four spacings of the lower half of the modes. The modes have Bose–Einstein statistics, and the structure is frozen at every temperature. Anharmonicity, the long free paths of sound waves, any electrons' heat and a film's interfaces are left out.", "known_error": "It usually reads low, and it failed its check on changes. For about 35 chalcogenide glasses and films at room temperature, it gave a median of about 0.75 of the measured value, and 0.6 to 1.15 for eight in ten. Most bulk selenides read about 0.7, as did Ge₂Sb₂Te₅, the best-measured film, while one laboratory's films and two Te-rich glasses mostly read high. It followed the changes among bulk Ge–Ga–Se glasses, but among like tellurides it did worse than assuming none. Other temperatures are unchecked, and many such glasses soften or crystallise below 600 K.", "at_300_k_w_per_m_k": 0.151, "along_x_y_and_z_at_300_k_w_per_m_k": [0.139, 0.14, 0.174], "by_temperature_w_per_m_k": {"100 K": 0.139, "150 K": 0.146, "200 K": 0.148, "250 K": 0.15, "300 K": 0.151, "400 K": 0.151, "500 K": 0.152, "600 K": 0.152}}, "run_times": ["r²SCAN+rVV10 relaxation, perturbation theory and Allen–Feldman sums in our DFT code (100 atoms): 1,194 s on 16 vCPUs (AMD EPYC)."]}